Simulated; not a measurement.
{"formula": "AgAlGe2O6", "space_group": "C2/c", "property": "point defect", "of": {"defect": "N on O's site", "site": ["O", "8f", 0.1537, 0.4577, 0.4688]}, "method": {"name": "r²SCAN supercell at one k-point, searched from several starting structures in PBEsol, corrected for its size, and set against HSE06's band edges", "program": "VASP 6.6.1, with our DFT code for the band edges and the permittivity, and pydefect 0.10.1 for the correction", "known_error": "Twenty-four acceptors' levels were 0.26 eV from measured ones on average, and mostly too deep, and localised holes were up to 0.8 eV too deep; formation energies were 0.5 eV off for Schottky and Frenkel pairs, nearly all in halides, and a like calculation of neutral oxygen vacancies was 0.8 eV off."}, "notes": ["The remaining notes are on the crystal's structure and ground state.", "r²SCAN puts Cu's and Ag's filled d levels too high, so such a compound's gap is typically 0.8 to 1.5 eV too narrow, and can close."], "caution": "Some of these results are doubtful; see the notes after them.", "structure": {"cell": {"a": 9.997, "b": 10.932, "c": 5.432, "beta": 112.04}, "sites": [["Ag", "4e", 0, 0.0978, 0.25], ["Al", "4e", 0, 0.7855, 0.25], ["Ge", "8f", 0.1907, 0.417, 0.1875], ["O", "8f", 0.0928, 0.2894, 0.045], ["O", "8f", 0.1233, 0.1125, 0.6932], ["O", "8f", 0.1537, 0.4577, 0.4688]], "relaxed_in": "r²SCAN", "starting_structure": "a calculated one from the Alexandria database"}, "values": {"host_band_gap_eV": 3.24, "stable_charges": [0, -1], "further_charges_may_be_stable": true, "transition_levels": [{"charges": "0/-1", "above_valence_band_eV": 1.58, "below_conduction_band_eV": 1.66, "kind": "hole localised at the defect"}], "formation_energy_with_fermi_level_at_valence_band_top_eV": {"+1": 5.07, "0": 4.36, "-1": 5.94}, "formation_energy_with_fermi_level_in_mid_gap_eV": 4.32, "growth_for_these_energies": {"chemical_potentials_from_elements_at_0_K_eV": {"N": -1.03, "O": -0.82}, "in_equilibrium_with": ["the phases into which the crystal would decompose, in its place", "elemental Ag", "N₂ gas at 1000 K and 1 bar", "solid GeO₂ from the Materials Project", "solid AgAlO₂ from the Materials Project", "solid Al₂GeO₅ (structure by analogy)"]}, "unpaired_electrons": {"0": 1, "-1": 0}, "capture_of_a_carrier": {"charge_before": 0, "captures": "electron", "zero_phonon_line_eV": 1.66, "relaxation_energy_eV": 0.86, "mean_phonon_energy_meV": 66, "huang_rhys_factor": null, "classical_barrier_to_nonradiative_capture_eV": 0.18, "emission_peak_if_radiative_eV": 0.8, "emission_width_at_300_K_eV": 0.61}}, "ground_state": {"method": "r²SCAN", "program": "our DFT code", "energy_above_hull_meV_per_atom": 75, "magnetic_order": "none"}, "notes_on_the_results": {"notes": ["Charges from +1 to −1 were calculated, in a supercell of 80 atoms whose images lie 10.2 Å apart. There, at one mean-value k-point, away from Γ, VASP relaxed 13 defect structures with PBEsol, and then, with r²SCAN, the best at each charge that the defect held. A relaxation stops, often at its first step in the second functional, once it is predicted to gain under 4 meV more in the first or 8 meV in the second, and that gain is counted. One that runs out of steps may have up to 50 meV left. The size correction (after Kumagai and Oba) uses a static permittivity of 6.1 to 8.9 by axis. Of three sites it is on the one that is lowest at a charge of −1, by 0.01 and 0.50 eV in PBEsol. Its other charges were started only there, and on another site its levels may differ.", "Aligned by the mean electrostatic potential, HSE06's valence-band top lies 0.90 eV below r²SCAN's, and its conduction-band bottom 0.40 eV above r²SCAN's, whose gap is 1.94 eV with the supercell's settings. Unless it is said below, a deep level stays put while those edges move, so its depth changes by that edge's shift.", "At the level (0/−1) the hole is localised on and around one Ag (one with 3 O neighbours). Its energy is taken from the orbital that it empties, in the distorted cell with that orbital filled, since r²SCAN would spread it out, and moves with the valence-band top from r²SCAN to HSE06. It isn't known whether the defect can turn positive, since no starting structure put a second hole into the first one's distortion.", "At a charge of −1, it has 2 Ge at 1.82 Å, where O had 2 Ge at 1.76 Å, and lies 0.5 Å off the site. At a charge of 0 the defect has the localised hole. 50% of its orbital is on one Ag, with 28% on one N and 6% on one O nearby. The Ag's 3 bonds to O, of 2.24 to 2.54 Å, lengthen by between 0.00 and 0.16 Å. The Ag moves 0.73 Å relative to those neighbours. Of the atoms that hold it, one Ag and one N close from 3.73 to 2.20 Å. Another bond of 1.91 Å, between one Ge and one O, shortens by 0.15 Å.", "At a charge of +1 it or the atoms near it can rearrange, but the best such structure that was found misses being stable by 0.72 eV where it comes nearest: it has 1 O at 1.56 Å and 2 Ge at 1.86 Å, where O had 2 Ge at 1.76 Å, and lies 0.3 Å off the site, and one Al atom has moved 1.4 Å towards the defect's site.", "By these energies the crystal can't form from O₂ at 1000 K and 1 bar (−1.10 eV for O), so, of the growths that its competing phases allow, the one that needs the least of that gas is taken, whether or not it is the best. These energies put the crystal 75 meV per atom above its competing phases of other formulas, so it is taken as level with them, which narrows the chemical potentials' range or fixes them.", "At a charge of 0 the defect can capture an electron from the conduction-band bottom, which frees 1.66 eV. The atoms then move, by 11.7 amu^½ Å in mass-weighted distance, and give 0.86 eV to phonons, so the emission peaks at 0.80 eV. Of that relaxation, 0.37 eV is the correction for the cell's size, mostly for the ions' polarisation beyond it. The motion and its forces are only those within the cell. By the forces that set off that motion, the phonons' mean energy is 66 meV, and so the Huang–Rhys factor is 13. That makes the band 0.56 eV wide at half its height in the cold, and 0.61 eV at 300 K. The two states' parabolas cross 0.18 eV up, which is the classical barrier to capture without light. Any error in HSE06's gap passes into these energies. Stiff modes rule the phonons' mean energy, and far softer ones the atoms' motion, so that Huang–Rhys factor can't be trusted. In our tests in GaN, this method's emission peaks were 0.15 to 0.9 eV too low.", "At a charge of −1 at least one starting structure didn't settle, or rearranged the whole cell, and is left out.", "By this method a hole also traps itself in the perfect crystal, by 0.72 eV, so no more than the rest of its depth binds it to the defect.", "No growth is in equilibrium with so unstable a crystal. Its own atoms' chemical potentials are on average 0.07 eV higher than those that are used, and one element's may be many times that, which would shift the formation energies, but not the levels.", "Only the nearest neighbours are listed, so longer bonds may be left out. HSE06 often makes so wide a gap too narrow, by a few tenths of an eV or, in the widest, by over 2 eV, so levels may lie further from one edge or both than is given, and one just inside the true gap may be missed. The edges' error also passes into the formation energies of charged states, and of those with a shallow or localised carrier."]}, "run_times": {"this_property": ["Our DFT code, r²SCAN single point (20 atoms, 36 k-points): 11 s on 4 vCPUs (AMD EPYC).", "Our DFT code, HSE06 single point with band energies (20 atoms, 36 k-points, bands at 1 k-point): 84 s on 16 vCPUs (AMD EPYC).", "Our DFT code, r²SCAN single point with band energies (20 atoms, 75 k-points, bands at 4 k-points): 15 s on 4 vCPUs (AMD EPYC).", "Our DFT code, r²SCAN DFPT Γ-point phonons, permittivity and Born charges with their ground state (20 atoms, 60 k-points, further k-points of its own for the field's response): 91 s on 16 vCPUs (AMD EPYC).", "pydefect, finite-size charge corrections, 25 runs: 2 to 3 s each on 4 vCPUs (AMD EPYC), summing to 64 s.", "Its runs, timed or not, include those on the perfect crystal, and any on an element, but not those behind its hull of competing phases."]}}